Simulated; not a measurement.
{"formula": "KCuHgF6", "space_group": "P312", "property": "Bader charges", "method": {"name": "r²SCAN, with Bader's analysis of the density", "program": "our DFT code", "known_error": "In our tests on over 100 crystals, our DFT code's and VASP's mean charges of an element differed by 0.01 e in the median, and by about 0.3 e at most, in perchlorates, where our DFT code's match a calculation with all the electrons."}, "notes": ["A Bader charge is not an oxidation state: in a salt it's usually smaller, and in an alloy it also counts how the atoms share the space.", "Our own script averages the atoms' charges, and gives any maximum of the density on a bond between two like atoms of a non-metal or metalloid to those atoms.", "The values leave out spin–orbit coupling.", "The remaining notes are on the crystal's structure and ground state.", "r²SCAN can choose the wrong magnetic order, or give one to a crystal that really has none."], "caution": "The crystal's structure or ground state is in some doubt; see the notes after the results.", "values": {"mean_charges_e": {"K": 0.92, "Cu": 1.75, "Hg": 1.34, "F": -0.67}, "mean_basin_volumes_Å3": {"K": 20.7, "Cu": 7.0, "Hg": 19.5, "F": 16.1}}, "structure": {"cell": {"a": 5.67, "c": 5.396}, "sites": [["K", "1a", 0, 0, 0], ["Cu", "1d", "1/3", "2/3", 0.5], ["Hg", "1f", "2/3", "1/3", 0.5], ["F", "6l", 0.053, 0.3963, 0.3012]], "relaxed_in": "r²SCAN", "starting_structure": "a calculated one from the Alexandria database"}, "ground_state": {"method": "r²SCAN", "program": "our DFT code", "energy_above_hull_meV_per_atom": 21, "magnetic_order": "ferromagnetic", "kind_of_order_is_decided_in_this_method": false}, "notes_on_the_results": {"notes": ["The basins leave out 4% of the cell, where the density is under 0.001 electrons per bohr³.", "The remaining notes are on the crystal's structure and ground state.", "The magnetic order is undecided, since the lowest states are too close to rank with confidence.", "The gap depends on the order: in r²SCAN and on the same k-points, another state, with opposed spins and no net moment, has a gap that is 0.09 eV wider.", "Without a U, the gap in r²SCAN of a compound with moments on an open d shell can be several times too narrow."]}, "run_times": {"this_property": ["Our DFT code, r²SCAN single point with Bader charges (9 atoms, 324 k-points, spin-polarised): 78 s on 4 vCPUs (Intel Xeon)."]}}